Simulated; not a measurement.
{"formula": "Ti4Co7Ge6", "space_group": "Im-3m", "property": "electric field gradients and quadrupole couplings", "method": {"name": "r²SCAN", "program": "dft", "known_error": "In our tests on 74 crystals, none a known magnet or with a U, 83 quadrupole couplings lay typically 10% from the measured ones, but small ones can be far off, and in four salts with nearly degenerate d orbitals Fe's Mössbauer splittings were mostly 1.6 to 3 times too large."}, "notes": ["The gradients are for atoms at rest. Vzz is the tensor's principal value of largest size. A coupling is the size of eQVzz/h, for the isotope's tabulated quadrupole moment Q (Stone, IAEA, INDC(NDS)-0833, 2021). A site's number counts its element's sites in the structure's order.", "The remaining notes are on the crystal's structure and ground state.", "r²SCAN puts the magnetic metals Cr, Fe and Co too low in energy beside many of their compounds, so one that has been made can seem unstable, most of all where that element is among its competing phases.", "r²SCAN can give a metal moments that are too large, or that the real one lacks, and can choose the wrong order."], "caution": "Some of these results are doubtful; see the notes after them.", "structure": {"cell": {"a": 7.613}, "sites": [["Ti", "8c", 0.25, 0.25, 0.25], ["Co", "2a", 0, 0, 0], ["Co", "12d", 0.25, 0, 0.5], ["Ge", "12e", 0.3117, 0, 0]], "relaxed_in": "r²SCAN", "starting_structure": "a calculated one from the Materials Project"}, "values": {"sites": {"Ti": {"Vzz_1e21_V_per_m2": 7.78, "asymmetry": 0.05, "isotope": "49Ti", "quadrupole_coupling_size_MHz": 46.5, "highest_NQR_line_MHz": 9.95}, "Co1": {"Vzz_1e21_V_per_m2": 0.24, "asymmetry": 0.0, "Vzz_axis": "along ⟨100⟩ (towards a neighbouring Ge)", "isotope": "59Co", "quadrupole_coupling_size_MHz": 2.41, "highest_NQR_line_MHz": 0.517}, "Co2": {"Vzz_1e21_V_per_m2": 1.46, "asymmetry": 0.0, "Vzz_axis": "along ⟨100⟩", "isotope": "59Co", "quadrupole_coupling_size_MHz": 14.8, "highest_NQR_line_MHz": 3.17}, "Ge": {"Vzz_1e21_V_per_m2": 3.2, "asymmetry": 0.0, "isotope": "73Ge", "quadrupole_coupling_size_MHz": 15.1, "highest_NQR_line_MHz": 2.52}}}, "ground_state": {"method": "r²SCAN", "program": "dft", "energy_above_hull_meV_per_atom": 30, "magnetic_order": "ferrimagnetic"}, "notes_on_the_results": {"notes": ["By Löwdin's projections, Co1's d orbitals hold 8.04 electrons, and dxy + dx²−y² − (dxz + dyz)/2 − dz² is 0.00, with z along the axis of Vzz; Co2's d orbitals hold 7.89 electrons, and dxy + dx²−y² − (dxz + dyz)/2 − dz² is +0.05, with z along the axis of Vzz. These counts move charge from anions to cations, so they compare only between sites with like neighbours, and to about 0.03 electron. A positive imbalance makes Vzz more positive, but uneven p orbitals, which aren't counted, often outweigh it.", "The structure's symmetry would allow no gradient at Co1, but the magnetic order, or a distortion too slight to be shown, breaks that symmetry.", "At Ti and Ge, a coarser mesh of k-points may change the gradient by up to a quarter, or by 0.04 × 10²¹ V/m² where it is small.", "The gradients are those of the magnetic state, whose order, uneven filling of the orbitals or slight distortion can give a site a gradient or an asymmetry that the structure's symmetry forbids. Where it makes a site's atoms differ, the largest is given. Vzz runs from +1.10 to +1.46 at Co2 and from +2.41 to +3.20 at Ge. An NQR line leaves out the hyperfine field of that order, which would split it.", "The remaining notes are on the crystal's structure and ground state.", "In its magnetic order, a distortion strains the crystal by up to 0.3% and shifts atoms by up to 0.02 Å, which is averaged out in the structure that is given."]}, "run_times": {"this_property": ["r²SCAN single point with electric field gradients, 2 runs (17 atoms, spin-polarised): 2.5 min (500 k-points) and 3.8 min (864 k-points) on 16 vCPUs (AMD EPYC).", "r²SCAN single point (17 atoms, 500 k-points, spin-polarised): 3.0 min on 16 vCPUs (AMD EPYC).", "Together these used 2.5 vCPU-hours."]}}